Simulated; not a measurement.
{"series": "Ions by the loss of Br from AlF₃₋ₙBrₙ, in the gas", "what_changes": "the number of F ligands that Br replaces, n", "about": "These values are gathered from the members' own records, and the series may have further members that aren't given here. A pair of members is compared in the methods that have both. The methods disagree on it if two put it in opposite orders, each by more than any stated margin, and it's otherwise too close to tell if one is within that margin. Signs are counted likewise. A percentage is null where the mean size is within the margin. Agreement between methods doesn't show that they're right.", "quantities": [{"quantity": "the threshold at 0 K of dissociative attachment, with the electron on what is lost, in eV", "methods_and_checks": ["A threshold is the least energy that an electron has to bring for the parts at rest, with no barrier or resonance calculated, and a negative one means that the step gives out energy. Single points in PySCF, in a triple-zeta basis with diffuse functions (quadruple zeta for CCSD(T)), on ωB97X-D3(BJ) structures, with a shared spin–orbit shift and, unless the value is vertical, zero-point energy. A member may never have been made. Each ion has the lowest form that any start reached. Other isomers weren't searched for, and may lie lower. Thresholds of attachment aren't checked against measurements."], "members": [{"member": "e⁻ + AlF2Br → AlF2 + Br⁻", "ωB97M-V": 1.04, "PBE0-D3(BJ)": 0.91, "r²SCAN-D4": 0.9, "B2GP-PLYP-D3(BJ)": 0.99, "CCSD(T)": 1.02}, {"member": "e⁻ + AlFBr2 → AlFBr + Br⁻", "ωB97M-V": 0.98, "PBE0-D3(BJ)": 0.87, "r²SCAN-D4": 0.85, "B2GP-PLYP-D3(BJ)": 0.95, "CCSD(T)": 0.98}, {"member": "e⁻ + AlBr3 → AlBr2 + Br⁻", "ωB97M-V": 0.93, "PBE0-D3(BJ)": 0.82, "r²SCAN-D4": 0.8, "B2GP-PLYP-D3(BJ)": 0.91, "CCSD(T)": 0.93}], "agreement": {"margin": 0.05, "all methods": {"on_each_member's_sign": {"agree": 3, "disagree": 0}, "on_each_pair's_order": {"agree": 1, "disagree": 0, "too_close_to_tell": 2}}, "PBE0-D3(BJ) against ωB97M-V": {"on_each_member's_sign": {"agree": 3, "disagree": 0}, "on_each_pair's_order": {"agree": 1, "disagree": 0, "too_close_to_tell": 2}, "mean_difference": -0.117, "mean_absolute_difference_as_percent_of_the_mean_size": 11.9, "mean_absolute_difference_in_changes_between_members_as_percent_of_their_mean_size": 18.2}, "r²SCAN-D4 against ωB97M-V": {"on_each_member's_sign": {"agree": 3, "disagree": 0}, "on_each_pair's_order": {"agree": 1, "disagree": 0, "too_close_to_tell": 2}, "mean_difference": -0.133, "mean_absolute_difference_as_percent_of_the_mean_size": 13.6, "mean_absolute_difference_in_changes_between_members_as_percent_of_their_mean_size": 9.1}, "B2GP-PLYP-D3(BJ) against ωB97M-V": {"on_each_member's_sign": {"agree": 3, "disagree": 0}, "on_each_pair's_order": {"agree": 1, "disagree": 0, "too_close_to_tell": 2}, "mean_difference": -0.0333, "mean_absolute_difference_as_percent_of_the_mean_size": 3.4, "mean_absolute_difference_in_changes_between_members_as_percent_of_their_mean_size": 27.3}, "CCSD(T) against ωB97M-V": {"on_each_member's_sign": {"agree": 3, "disagree": 0}, "on_each_pair's_order": {"agree": 1, "disagree": 0, "too_close_to_tell": 2}, "mean_difference": -0.00667, "mean_absolute_difference_as_percent_of_the_mean_size": 0.7, "mean_absolute_difference_in_changes_between_members_as_percent_of_their_mean_size": 18.2}}}, {"quantity": "the threshold at 0 K of dissociative ionisation, in eV", "methods_and_checks": ["A threshold is the least energy that an electron has to bring for the parts at rest, with no barrier or resonance calculated, and a negative one means that the step gives out energy. Single points in PySCF, in a triple-zeta basis with diffuse functions (quadruple zeta for CCSD(T)), on ωB97X-D3(BJ) structures, with a shared spin–orbit shift and, unless the value is vertical, zero-point energy. A member may never have been made. Each ion has the lowest form that any start reached. Other isomers weren't searched for, and may lie lower. The check that follows covers only the members that are marked as within it. On 16 measured thresholds of dissociative ionisation (of halomethanes, three hydrides and three carbonyls), ωB97M-V is off by a mean of 0.25 eV (2.1%), which passes the limit of 3% that was set beforehand, as do its trends."], "members": [{"member": "e⁻ + AlF2Br → AlF2⁺ + Br + 2 e⁻", "ωB97M-V": 12.84, "PBE0-D3(BJ)": 12.97, "r²SCAN-D4": 13.03, "B2GP-PLYP-D3(BJ)": 12.89, "CCSD(T)": 12.91}, {"member": "e⁻ + AlFBr2 → AlFBr⁺ + Br + 2 e⁻", "ωB97M-V": 12.17, "PBE0-D3(BJ)": 12.27, "r²SCAN-D4": 12.35, "B2GP-PLYP-D3(BJ)": 12.2, "CCSD(T)": 12.25}, {"member": "e⁻ + AlBr3 → AlBr2⁺ + Br + 2 e⁻", "ωB97M-V": 11.65, "PBE0-D3(BJ)": 11.74, "r²SCAN-D4": 11.81, "B2GP-PLYP-D3(BJ)": 11.67, "CCSD(T)": 11.74}], "agreement": {"margin": 0.05, "all methods": {"on_each_member's_sign": {"agree": 3, "disagree": 0}, "on_each_pair's_order": {"agree": 3, "disagree": 0}}, "PBE0-D3(BJ) against ωB97M-V": {"on_each_member's_sign": {"agree": 3, "disagree": 0}, "on_each_pair's_order": {"agree": 3, "disagree": 0}, "mean_difference": 0.107, "mean_absolute_difference_as_percent_of_the_mean_size": 0.9, "mean_absolute_difference_in_changes_between_members_as_percent_of_their_mean_size": 3.4}, "r²SCAN-D4 against ωB97M-V": {"on_each_member's_sign": {"agree": 3, "disagree": 0}, "on_each_pair's_order": {"agree": 3, "disagree": 0}, "mean_difference": 0.177, "mean_absolute_difference_as_percent_of_the_mean_size": 1.4, "mean_absolute_difference_in_changes_between_members_as_percent_of_their_mean_size": 2.5}, "B2GP-PLYP-D3(BJ) against ωB97M-V": {"on_each_member's_sign": {"agree": 3, "disagree": 0}, "on_each_pair's_order": {"agree": 3, "disagree": 0}, "mean_difference": 0.0333, "mean_absolute_difference_as_percent_of_the_mean_size": 0.3, "mean_absolute_difference_in_changes_between_members_as_percent_of_their_mean_size": 2.5}, "CCSD(T) against ωB97M-V": {"on_each_member's_sign": {"agree": 3, "disagree": 0}, "on_each_pair's_order": {"agree": 3, "disagree": 0}, "mean_difference": 0.08, "mean_absolute_difference_as_percent_of_the_mean_size": 0.7, "mean_absolute_difference_in_changes_between_members_as_percent_of_their_mean_size": 1.7}}}, {"quantity": "the threshold at 0 K of dissociative attachment, with the electron on what remains, in eV", "methods_and_checks": ["A threshold is the least energy that an electron has to bring for the parts at rest, with no barrier or resonance calculated, and a negative one means that the step gives out energy. Single points in PySCF, in a triple-zeta basis with diffuse functions (quadruple zeta for CCSD(T)), on ωB97X-D3(BJ) structures, with a shared spin–orbit shift and, unless the value is vertical, zero-point energy. A member may never have been made. Each ion has the lowest form that any start reached. Other isomers weren't searched for, and may lie lower. Thresholds of attachment aren't checked against measurements."], "members": [{"member": "e⁻ + AlF2Br → AlF2⁻ + Br", "ωB97M-V": 2.19, "PBE0-D3(BJ)": 2.27, "r²SCAN-D4": 2.45, "B2GP-PLYP-D3(BJ)": 2.34, "CCSD(T)": 2.28}, {"member": "e⁻ + AlFBr2 → AlFBr⁻ + Br", "ωB97M-V": 1.83, "PBE0-D3(BJ)": 1.94, "r²SCAN-D4": 2.12, "B2GP-PLYP-D3(BJ)": 1.99, "CCSD(T)": 1.93}, {"member": "e⁻ + AlBr3 → AlBr2⁻ + Br", "ωB97M-V": 1.59, "PBE0-D3(BJ)": 1.71, "r²SCAN-D4": 1.89, "B2GP-PLYP-D3(BJ)": 1.74, "CCSD(T)": 1.69}], "agreement": {"margin": 0.05, "all methods": {"on_each_member's_sign": {"agree": 3, "disagree": 0}, "on_each_pair's_order": {"agree": 3, "disagree": 0}}, "PBE0-D3(BJ) against ωB97M-V": {"on_each_member's_sign": {"agree": 3, "disagree": 0}, "on_each_pair's_order": {"agree": 3, "disagree": 0}, "mean_difference": 0.103, "mean_absolute_difference_as_percent_of_the_mean_size": 5.5, "mean_absolute_difference_in_changes_between_members_as_percent_of_their_mean_size": 6.7}, "r²SCAN-D4 against ωB97M-V": {"on_each_member's_sign": {"agree": 3, "disagree": 0}, "on_each_pair's_order": {"agree": 3, "disagree": 0}, "mean_difference": 0.283, "mean_absolute_difference_as_percent_of_the_mean_size": 15.2, "mean_absolute_difference_in_changes_between_members_as_percent_of_their_mean_size": 6.7}, "B2GP-PLYP-D3(BJ) against ωB97M-V": {"on_each_member's_sign": {"agree": 3, "disagree": 0}, "on_each_pair's_order": {"agree": 3, "disagree": 0}, "mean_difference": 0.153, "mean_absolute_difference_as_percent_of_the_mean_size": 8.2, "mean_absolute_difference_in_changes_between_members_as_percent_of_their_mean_size": 1.7}, "CCSD(T) against ωB97M-V": {"on_each_member's_sign": {"agree": 3, "disagree": 0}, "on_each_pair's_order": {"agree": 3, "disagree": 0}, "mean_difference": 0.0967, "mean_absolute_difference_as_percent_of_the_mean_size": 5.2, "mean_absolute_difference_in_changes_between_members_as_percent_of_their_mean_size": 1.7}}}]}